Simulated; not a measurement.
{"formula": "Ba3Nb2VO9", "space_group": "P-3m1", "property": "lattice thermal conductivity", "of": {"temperature_K": 300}, "method": {"name": "the phonons' Boltzmann equation with three-phonon, four-phonon and isotope scattering but none by spins, and wave-like tunnelling between branches, on forces from r²SCAN+U", "program": "The DFT code, phono3py 4.13 and FourPhonon 1.3, with our own scripts for the force constants", "known_error": "In our test of r²SCAN near 300 K on 44 crystals that are bonded in three dimensions, it lay typically 13% above single crystals' measured values and 50% above polycrystals', and one in ten was off by a factor of 2. None of those was a metal or a magnet, or held hydrogen."}, "notes": ["Nb and V are ordered here on sites with like surroundings, over which a real sample may mix them at random. The conductivity is the ordered model's. Scattering by disorder is left out, so the disordered alloy's may be several times lower, above all where it mixes unlike masses.", "The conductivity is a mean over directions, for the perfect lattice as it is at 0 K, whether or not that survives to this temperature.", "The force constants were fitted to the forces in 44 randomly displaced supercells, with Born charges found by perturbation theory with PBEsol+U, on the crystal as relaxed in that, with a U of 2.4 eV on V.", "The strongest bonds set the cubic forces' share, which says little of a loosely held atom.", "The carriers' medians are weighted by the heat that each mode carries, and that of the free path needn't be the product of the other two. These medians follow whichever modes still carry the heat, so more scattering can raise them.", "Branches are counted from the lowest at each wavevector.", "The phonons' mesh has 567 wavevectors, and a listed mode's share of the heat is that of all its equivalent wavevectors together. The modes nearest Γ also stand for the longer waves that the mesh misses, so their shares, and those of the lowest frequencies, depend on the mesh.", "Tunnelling between branches is in the conductivity, and is left out of the shares of the heat and of the medians.", "An element's sites are numbered in the order in which the structure lists them.", "The heat capacity and the diffusivity too are the vibrations' alone.", "Wavevectors q are in the reciprocal axes of the conventional cell.", "The remaining notes are on the crystal's structure and ground state.", "In our tests on oxides, the gap in r²SCAN with a U missed measured ones by 0.5 eV on average, and was about as often too wide as too narrow.", "r²SCAN+U can choose the wrong magnetic order, or give one to a crystal that really has none."], "caution": "The crystal's structure or ground state is in some doubt; see the notes after the results.", "values": {"conductivity_W_per_m_K": 7.2, "conductivity_by_axis_W_per_m_K": {"a": 7.2, "b": 7.2, "c": 7.2}, "isotopically_pure_conductivity_W_per_m_K": 7.2, "conductivity_in_100_nm_grains_W_per_m_K": 4.5, "conductivity_by_axis_within_one_100_nm_grain_W_per_m_K": {"a": 4.6, "b": 4.6, "c": 4.3}, "frequency_below_which_heat_is_carried_in_100_nm_grains_cm-1": {"50%": 99, "90%": 321}, "percent_of_heat_by_the_lowest_three_branches_in_100_nm_grains": 49, "lattice_thermal_diffusivity_mm2_per_s": 2.9, "isochoric_heat_capacity_MJ_per_m3_K": 2.46, "heat_carriers": {"median_free_path_nm": 62, "median_speed_km_per_s": 3.1, "median_lifetime_ps": 19, "percent_of_heat_capacity_that_carries_half_the_heat": 0.57}, "frequency_below_which_heat_is_carried_cm-1": {"50%": 61, "90%": 251}, "percent_of_heat_by_frequency_cm-1": {"0 to 50": 38, "50 to 100": 31, "100 to 150": 5, "150 to 200": 11, "200 to 250": 5, "250 to 300": 3, "300 to 350": 3, "over 350": 4}, "percent_of_heat_by_branch": {"1": 19, "2": 23, "3": 26, "4": 1, "5": 1, "6": 0, "7 to 45": 30}, "modes_that_carry_the_most_heat": [{"branch": 3, "at": "q = (1/9, 0, 0)", "equivalent_wavevectors": 6, "frequency_cm-1": 47, "speed_km_per_s": 6.1, "lifetime_ps": 41, "percent_of_heat": 8.7}, {"branch": 3, "at": "q = (0, 0, 1/7)", "equivalent_wavevectors": 2, "frequency_cm-1": 43, "speed_km_per_s": 6.2, "lifetime_ps": 68, "percent_of_heat": 4.9}, {"branch": 2, "at": "q = (1/9, 0, 0)", "equivalent_wavevectors": 6, "frequency_cm-1": 28, "speed_km_per_s": 3.6, "lifetime_ps": 62, "percent_of_heat": 4.7}, {"branch": 1, "at": "q = (1/9, 0, 0)", "equivalent_wavevectors": 6, "frequency_cm-1": 28, "speed_km_per_s": 3.6, "lifetime_ps": 55, "percent_of_heat": 4.1}, {"branch": 3, "at": "q = (1/9, 0, 1/7)", "equivalent_wavevectors": 6, "frequency_cm-1": 62, "speed_km_per_s": 5.7, "lifetime_ps": 24, "percent_of_heat": 3.8}, {"branch": 3, "at": "q = (0, 1/9, 1/7)", "equivalent_wavevectors": 6, "frequency_cm-1": 61, "speed_km_per_s": 5.5, "lifetime_ps": 19, "percent_of_heat": 2.8}, {"branch": 1, "at": "q = (0, 1/9, 1/7)", "equivalent_wavevectors": 6, "frequency_cm-1": 37, "speed_km_per_s": 3.5, "lifetime_ps": 46, "percent_of_heat": 2.7}, {"branch": 2, "at": "q = (0, 1/9, 1/7)", "equivalent_wavevectors": 6, "frequency_cm-1": 37, "speed_km_per_s": 3.5, "lifetime_ps": 45, "percent_of_heat": 2.6}], "heat_capacity_weighted_anharmonic_linewidth_percent_of_frequency": 1.7, "cubic_forces_at_classical_thermal_displacements_percent_of_harmonic": 14, "four_phonon_percent_of_heat_carrying_phonons_scattering": 5, "tunnelling_percent_of_conductivity": 6}, "structure": {"cell": {"a": 5.777, "c": 7.09}, "sites": [["Ba", "1a", 0, 0, 0], ["Ba", "2d", "1/3", "2/3", 0.3345], ["Nb", "2d", "1/3", "2/3", 0.8228], ["V", "1b", 0, 0, 0.5], ["O", "3e", 0.5, 0, 0], ["O", "6i", 0.171, 0.829, 0.6732]], "relaxed_in": "r²SCAN+U (U = 1 eV on V)", "starting_structure": "a calculated one from the Alexandria database"}, "ground_state": {"method": "r²SCAN+U", "program": "dft", "energy_above_hull_meV_per_atom": 0, "magnetic_order": "antiferromagnetic"}, "notes_on_the_results": {"notes": ["The forces are those of the antiferromagnetic state that was calculated, at 0 K. Its spins then have less symmetry than the crystal, so the fit averages the force constants over their domains, and misses the harmonic forces by 1.1%. Heat that the spins carry is left out, and so is their scattering of phonons. That scattering would lower the lattice's part, above all where the spins are disordered. In our test at 300 K, MnF₂, MnO and MnTe, and NiO and Fe₂O₃ with a U, came out at 0.7 to 1.4 times their measured conductivities, but Cr₂O₃ at 3.4 times.", "The conductivity would be 5% higher without four-phonon scattering, and unchanged in the relaxation-time approximation.", "Our own correction for the longest sound waves, which phono3py's mesh samples poorly, gives 16% of the conductivity.", "The grains' walls are taken to scatter every phonon. The conductivity in grains includes 0.46 W/(m K) of tunnelling, which was calculated again with the walls' scattering added to the modes' widths. The values by axis within one grain include tunnelling.", "Tunnelling isn't calculated again for the mean values without four-phonon scattering and with one isotope of each element, but is held at 0.46 W/(m K).", "By the fitted force constants, the lowest optical mode at Γ is 103 cm⁻¹, moving the atoms mostly along c, with 95% of its kinetic energy on Ba (70% on Ba1 and 25% on Ba2); and the lowest mode of the waves that double the cell, at A, is 69 cm⁻¹, moving the atoms mostly perpendicular to c, with 71% of its kinetic energy on Ba (39% on Ba1 and 32% on Ba2) and 21% on Nb. A mode can be low because its atoms are heavy, so these shares needn't show which atom is held most loosely.", "A separate calculation of its harmonic spectrum, by frozen waves, found no imaginary mode at its own wavevectors.", "The remaining notes are on the crystal's structure and ground state.", "A non-collinear magnetic order, of which none was calculated, is likely to be lower."]}, "run_times": {"this_property": ["Drawing of randomly displaced supercells: 2 s on 4 vCPUs (AMD EPYC).", "r²SCAN+U single point, 48 runs (spin-polarised): from 34 s (90 atoms, 6 k-points) to 3.7 min (150 atoms, 12 k-points) on 16 vCPUs (AMD EPYC), summing to 60 min.", "PBEsol+U single point (30 atoms, 24 k-points, spin-polarised): 21 s on 4 vCPUs (AMD EPYC).", "PBEsol+U single point, 2 runs (30 atoms, spin-polarised): 18 s (96 k-points) and 31 s (128 k-points) on 16 vCPUs (AMD EPYC).", "PBEsol+U relaxation (30 atoms, 48 k-points, spin-polarised, 5 steps): 24 s on 16 vCPUs (AMD EPYC).", "PBEsol+U single point with band energies, 3 runs (30 atoms, 96 k-points, spin-polarised): from 18 s (bands at 10 k-points) to 52 s (bands at 118 k-points) on 16 vCPUs (AMD EPYC), summing to 1.7 min.", "PBEsol+U DFPT permittivity and Born charges with their ground state (30 atoms, 72 k-points, further k-points of its own for the field's response, spin-polarised): 2.4 min on 16 vCPUs (AMD EPYC).", "phono3py and FourPhonon, phonon Boltzmann transport with three-phonon scattering and randomly sampled four-phonon processes, after a fit of force constants to given forces (15 atoms, 567 three-phonon q-points): 4.5 min on 16 vCPUs (AMD EPYC).", "Together these used 19 vCPU-hours."]}}